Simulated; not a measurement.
{"formula": "RbCuAu2S2", "space_group": "C2/m", "property": "electric field gradients and quadrupole couplings", "method": {"name": "r²SCAN+rVV10", "program": "dft", "known_error": "These runs use's own PAW data, which differ from the ground state's."}, "notes": ["The gradients are for atoms at rest. Vzz is the tensor's principal value of largest size. A coupling is the size of eQVzz/h, for the isotope's tabulated quadrupole moment Q (Stone, IAEA, INDC(NDS)-0833, 2021).", "Spin–orbit coupling is left out, which can move the gradients at and beside Au. In our tests it moved some heavy elements' by next to nothing, and Bi's in Bi₂Se₃ by over half.", "The remaining notes are on the crystal's structure and ground state.", "r²SCAN+rVV10 puts Cu's and Ag's filled d levels too high, so such a compound's gap is typically 0.6 to 1.1 eV too narrow, and can close."], "caution": "Some of these results are doubtful; see the notes after them.", "values": {"sites": {"Rb": {"Vzz_1e21_V_per_m2": -2.57, "asymmetry": 0.9, "isotope": "87Rb", "quadrupole_coupling_size_MHz": 8.29, "highest_NQR_line_MHz": 4.67}, "Cu": {"Vzz_1e21_V_per_m2": -7.3, "asymmetry": 0.18, "isotope": "63Cu", "quadrupole_coupling_size_MHz": 38.8, "highest_NQR_line_MHz": 19.5}, "Au": {"Vzz_1e21_V_per_m2": -45.0, "asymmetry": 0.09, "Vzz_axis": "towards a neighbouring S", "isotope": "197Au", "quadrupole_coupling_size_MHz": 595, "highest_NQR_line_MHz": 298}, "S": {"Vzz_1e21_V_per_m2": -6.39, "asymmetry": 0.18, "isotope": "33S", "quadrupole_coupling_size_MHz": 10.7, "highest_NQR_line_MHz": 5.39}}}, "structure": {"cell": {"a": 9.322, "b": 6.077, "c": 5.347, "beta": 90.24}, "sites": [["Rb", "2a", 0, 0, 0], ["Cu", "2d", 0, 0.5, 0.5], ["Au", "4f", 0.25, 0.25, 0.5], ["S", "4i", 0.3414, 0, 0.794]], "relaxed_in": "r²SCAN+rVV10", "starting_structure": "a guess, made by putting other elements into another crystal's structure, and relaxing or resizing it with learned potentials"}, "ground_state": {"method": "r²SCAN+rVV10", "program": "dft", "energy_above_hull_meV_per_atom": 17, "magnetic_order": "none"}, "notes_on_the_results": {"notes": ["Among the atoms of Au, Vzz lies along 2 different directions.", "By Löwdin's projections in the DFT code, Au's d orbitals hold 9.71 electrons, and dxy + dx²−y² − (dxz + dyz)/2 − dz² is +0.23, with z along the axis of Vzz. These counts move charge from anions to cations, so they compare only between sites with like neighbours, and to about 0.03 electron. A positive imbalance makes Vzz more positive, but uneven p orbitals, which aren't counted, often outweigh it.", "The gradient at Au is less sure than the known error says. Those of linear gold(I) were 11 to 38% too small, and those of square-planar gold(III) up to 1.9 mm/s off, most of all where the measured one is near zero.", "Where the asymmetry is near 1, Vzz's sign and axis say little."]}, "run_times": {"this_property": ["r²SCAN+rVV10 single point with electric field gradients (6 atoms, 240 k-points): 18 s on 4 vCPUs (Intel Xeon).", "r²SCAN+rVV10 single point (6 atoms, 240 k-points): 39 s on 4 vCPUs (Intel Xeon).", "Together these used 3.8 vCPU-minutes."]}}